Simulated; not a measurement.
{"formula": "Hf2TiAg", "space_group": "P4/mmm", "property": "orbital make-up of the electronic states", "method": {"name": "r²SCAN, with Löwdin's projections of the states", "program": "our DFT code", "known_error": "In our tests on 61 crystals, our DFT code and VASP agreed within 0.05 eV on a centre and 1 point on a share nine times in ten, but another choice of orbitals often changes a share by 10 to 60% of itself, and typically moves a centre by 0.1 eV, or by 0.3 for an early metal's d and 0.7 for a metal's p."}, "notes": ["Our DFT code projects the states on free atoms' orbitals, made orthogonal by Löwdin's method, and our own script averages over energy, so counts and shares are approximate.", "A shell's centre is the mean energy of the middle 80% of its filled states, over all its element's atoms, and its marks are the means around their 10% and 90% points. Its count includes its share of the bonds, so a formally empty shell has one too.", "Energies are from the Fermi level, and states are counted down to −12 eV, or −17 for Hf 5d and Ti 3d. A shell may have gaps between its marks, so its centre is a mean and needn't be a level. Weight in a distant band can pull a mark far out, and the centre too.", "Densities of states are of both spins, and are converged to about 5%, except beside narrow peaks and in dips. Those at the Fermi level are averaged over about 0.1 eV, so beside a steep edge they take in its tail.", "The rest of the states lies in shells that aren't named, such as most elements' outer s, or in no orbital, as between the atoms. Most metals' empty p shells aren't projected on, so their neighbours' counts and shares take in part of that weight.", "These states are calculated without spin–orbit coupling, which would split Hf 5d."], "values": {"filled_shells": {"Hf 5d": {"electrons_per_atom": 3.2, "centre_eV": -1.57, "lower_mark_eV": -4.3, "upper_mark_eV": -0.3}, "Ti 3d": {"electrons_per_atom": 2.8, "centre_eV": -1.26, "lower_mark_eV": -2.5, "upper_mark_eV": -0.4}, "Ag 4d": {"electrons_per_atom": 9.7, "centre_eV": -5.47, "lower_mark_eV": -6.1, "upper_mark_eV": -4.3}}, "states_at_the_fermi_level_per_eV_per_atom": 0.79, "mean_states_per_eV_per_atom_in_ranges_from_the_fermi_level": {"−1.5 to 0 eV": 1.02, "−0.3 to 0 eV": 0.75, "0 to 0.3 eV": 0.93, "0 to 1.5 eV": 1.08}, "shares_at_the_fermi_level_percent": {"Hf 5d": 59, "Ti 3d": 21, "Ag 4d": 1, "the rest": 19}, "states_at_the_fermi_level_per_eV_per_atom_of_its_element": {"Hf 5d": 0.94, "Ti 3d": 0.67, "Ag 4d": 0.039}}, "structure": {"cell": {"a": 3.093, "c": 8.167}, "sites": [["Hf", "2g", 0, 0, 0.2464], ["Ti", "1c", 0.5, 0.5, 0], ["Ag", "1d", 0.5, 0.5, 0.5]], "relaxed_in": "r²SCAN", "starting_structure": "a calculated one from the Alexandria database"}, "ground_state": {"method": "r²SCAN", "program": "our DFT code", "energy_above_hull_meV_per_atom": 62, "magnetic_order": "none"}, "notes_on_the_results": {"notes": ["Within 1.5 eV of the Fermi level the density of states, per eV and atom and averaged over about 0.1 eV, is highest (1.75) at +1.15 eV. Within 1.5 eV of the Fermi level it is lowest (0.47) at +0.50 eV."]}, "run_times": {"this_property": ["Our DFT code, r²SCAN single point with density of states (4 atoms, 605 k-points, 3,528-point k-mesh for the density of states): 27 s on 4 vCPUs (AMD EPYC)."]}}